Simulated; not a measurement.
{"formula": "BiN2F5", "space_group": "Immm", "property": "electronic permittivity and Born charges", "method": {"name": "HSE06 perturbation theory, with the ions held, on the structure from r²SCAN+rVV10", "program": "dft", "known_error": "In our tests of HSE06 on 19 crystals without moments, the electronic permittivity was typically 2% from the measured one, and at worst 35% too low."}, "notes": ["The indices and the reflectance, at normal incidence, hold well below the gap and above the vibrations, and the polarisability is by Clausius and Mossotti's relation. A single permittivity is a mean over directions, and the single index and the reflectance follow from the mean electronic permittivity. The principal indices are listed lowest first, and the birefringence is their spread.", "Tensors have x along a and y in the plane of a and b, and a Born tensor is that of the atom at its site's listed position, with a row for each direction of the field. An element's sites are numbered in the structure's order.", "The structure's stability wasn't tested in HSE06.", "The values leave out spin–orbit coupling."], "caution": "The crystal's structure or ground state is in some doubt; see the notes after the results.", "structure": {"cell": {"a": 4.274, "b": 7.269, "c": 8.795}, "sites": [["Bi", "2a", 0, 0, 0], ["N", "4h", 0, 0.0752, 0.5], ["F", "2b", 0, 0.5, 0.5], ["F", "8l", 0, 0.1897, 0.1587]], "relaxed_in": "r²SCAN+rVV10", "starting_structure": "a calculated one from the Alexandria database"}, "values": {"electronic_permittivity": 2.08, "refractive_index": 1.44, "principal_refractive_indices": [1.431, 1.435, 1.465], "birefringence": 0.034, "reflectance_below_the_gap": 0.033, "electronic_polarisability_Å3_per_formula_unit": 8.66, "electronic_permittivity_tensor": [[2.06, 0, 0], [0, 2.15, 0], [0, 0, 2.05]], "born_charges_e": [{"site": "Bi", "mean": 4.17, "tensor": [[5.23, 0, 0], [0, 3.77, 0], [0, 0, 3.5]]}, {"site": "N", "mean": 0.0, "tensor": [[0, 0, 0], [0, -0.03, 0], [0, 0, 0.04]]}, {"site": "F1", "mean": -1.33, "tensor": [[-2.92, 0, 0], [0, -0.57, 0], [0, 0, -0.49]]}, {"site": "F2", "mean": -0.71, "tensor": [[-0.58, 0, 0], [0, -0.79, -0.2], [0, -0.21, -0.77]]}]}, "ground_state": {"method": "r²SCAN+rVV10", "program": "dft", "energy_above_hull_meV_per_atom": 62, "magnetic_order": "none"}, "notes_on_the_results": {"notes": ["The remaining notes are on the crystal's structure and ground state.", "The crystal's relaxation began in space group P-1 with 8 atoms in the primitive cell, and ended within 0.03 Å of the higher symmetry of space group Immm.", "Spin–orbit coupling narrows the gap in r²SCAN+rVV10 little, if at all. In our tests on such compounds of Pb, Bi or Po, that gap was typically 20 to 30% narrower than HSE06's, which may itself be too wide."]}, "run_times": {"this_property": ["HSE06 single point (8 atoms, 24 k-points): 6 s on 16 vCPUs (Intel Xeon).", "HSE06 DFPT permittivity and Born charges with their ground state (8 atoms, 24 k-points, further k-points of its own for the field's response): 39 s on 16 vCPUs (Intel Xeon).", "Together these used 12 vCPU-minutes."]}}